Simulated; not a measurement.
{"formula": "CsCeMnTe3", "space_group": "Cmcm", "property": "refractive index and optical absorption", "method": {"name": "r²SCAN+rVV10 by independent particles, moved to HSE06's gap, without excitons, local fields, phonons or spin–orbit coupling", "program": "dft", "known_error": "We have no test on magnets, and in our tests on 54 other crystals with direct gaps over 1.2 eV, it missed the refractive index measured below the gap by 3% on average."}, "notes": ["Spin–orbit coupling, which is left out, splits a partly filled f shell, and may change the gap and this spectrum markedly.", "The onsets share the error of HSE06's gap. In our tests on 44 magnetic insulators of 3d metals, HSE06 missed the measured gap, mostly an edge of absorption, by 0.7 eV on average, and was usually too wide.", "The remaining notes are on the crystal's structure and ground state.", "r²SCAN leaves the 4f electron of trivalent Ce at the Fermi level, which can make an insulator a metal. A partly filled 4f shell has several states in r²SCAN, and a calculation can end in one that is up to 0.1 eV per atom above the lowest.", "r²SCAN+rVV10 can choose the wrong magnetic order, or give one to a crystal that really has none."], "caution": "Some of these results are doubtful; see the notes after them.", "values": {"refractive_index_at_long_wavelengths": 2.29, "electronic_permittivity": 5.26, "refractive_index_at_589_nm": 2.43, "refractive_index_at_589_nm_by_polarisation": {"along a": 2.49, "along b": 2.3, "along c": 2.51}, "birefringence_at_long_wavelengths": 0.156, "birefringence_at_589_nm": 0.212, "abbe_number": null, "onset_of_direct_absorption_at_1_per_μm_eV": 2.47, "onset_above_band_gap_eV": 0.09, "onset_of_direct_absorption_at_10_per_μm_eV": 3.64, "direct_absorption_at_589_nm_per_μm": 0, "efficiency_of_an_ideal_solar_cell_0.5_μm_thick_by_direct_absorption_percent": 6.2}, "structure": {"cell": {"a": 4.575, "b": 16.545, "c": 12.127}, "sites": [["Cs", "4c", 0, 0.258, 0.25], ["Ce", "4a", 0, 0, 0], ["Mn", "4c", 0, 0.5401, 0.25], ["Te", "4c", 0, 0.943, 0.25], ["Te", "8f", 0, 0.3727, 0.5614]], "relaxed_in": "r²SCAN+rVV10", "starting_structure": "a calculated one from the Open Quantum Materials Database"}, "ground_state": {"method": "r²SCAN+rVV10", "program": "dft", "energy_above_hull_meV_per_atom": 0, "magnetic_order": "antiferromagnetic"}, "notes_on_the_results": {"notes": ["Every transition is moved up by 1.50 eV, which makes the least direct gap 2.47 eV, as in HSE06. The band gap in HSE06 is 2.38 eV, and without phonons nothing is absorbed between the two.", "The transition across r²SCAN+rVV10's least direct gap is forbidden or nearly so: its Kane energy 2|p|²/m is under 0.01 eV. The first transition at that point whose mean Kane energy is 1 eV or more lies 2.25 eV higher.", "Some polarisation reaches 1 per μm at 2.47 eV, but from 2.97 to 3.20 eV none does, and only at 3.39 eV do they all. By axis, it is first reached at 2.47 eV along a, 3.38 eV along b and 2.79 eV along c. In between, the strongest absorption falls back to 0.24 per μm, at 2.68 eV.", "Up to 9 eV, the mean ε₂, smoothed by 0.1 eV, has peaks of 6.5 at 4.6 eV, 5.9 at 5.5 eV and 8.0 at 6.7 eV.", "The mean index rises by 0.1007 from 656 to 486 nm, for an Abbe number of 14.2, which doesn't count, since the crystal absorbs at or near those wavelengths.", "Sunlight (AM1.5G) offers 7.8 mA/cm² above the band gap of 2.38 eV, of which a film 500 nm thick on a mirror, with no reflection at its front, absorbs 3.3 by direct transitions. With only the radiative loss of a perfect absorber with that gap, a film's efficiency would be 6.2%. That is as uncertain as the absorption near the edge.", "The shift exceeds the gap that it corrects, so the strength of the absorption near the edge is uncertain. Where that absorption is strong, the index is uncertain too, even at long wavelengths. In a magnet one shift for all transitions is crude, and those within an ion's own shell, which colour many such crystals, are missing. If p, d or f levels of Te form a band edge, spin–orbit coupling mixes them, which can brighten a weak or forbidden transition, though not one that parity forbids, and can shrink the spread between polarisations. r²SCAN+rVV10 misplaces the f levels of Ce, so the transitions from or to them are unreliable.", "A weaker band lies below the main absorption, and the onset at 1 per μm may be either's.", "The remaining notes are on the crystal's structure and ground state.", "Beside the open 4f shell of trivalent Ce, the gap in r²SCAN+rVV10 usually opens at the 4f levels, and one of this size was typically a third of HSE06's in our tests."]}, "run_times": {"this_property": ["HSE06 single point with band energies (24 atoms, 6 k-points, bands at 6 k-points, spin-polarised): 28 min on 32 vCPUs (Intel Xeon).", "r²SCAN+rVV10 single point with independent-particle optics, 2 runs (24 atoms, 48 k-points, spin-polarised): 17 min (1 k-point for the optics, 110 empty bands) and 2.0 h (222 empty bands, k·p interpolation between the k-points) on 16 vCPUs (Intel Xeon).", "Together these used 51 vCPU-hours."]}}